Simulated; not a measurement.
{"formula": "CuNiF4", "space_group": "Cmmm", "property": "relaxed structure and formation energy", "method": {"name": "r²SCAN+U (U = 2.4 eV on Ni)", "program": "dft", "known_error": "On oxides and halides with a U in our tests, it missed measured formation enthalpies by 0.03 eV per atom and volumes by 1% on average. Its competing phases and elements may have used any of our builds. Put on one zero, their energies agreed within 0.13 meV per atom in nine of ten, but about one magnetic run in fifty ended in another state."}, "notes": ["A learned potential took the relaxation's first steps, and DFT finished it. No distortion of lower symmetry was looked for, except any that an order of spins or orbitals brings, so the crystal may be unstable against one.", "The hull is built from a list of measured and predicted phases of these elements, in the same method. Most of those were relaxed by a learned potential and then loosely by DFT, which in a few left the potential's cell as it was.", "The energies of the metals with a U, and of O₂, F₂ and Cl₂, each have a shift that is fitted to measured formation enthalpies.", "In our tests on fluorides of Cr and Co, the method favoured the metal's higher valence by about 0.2 eV per metal atom, which bears on the energy above the hull.", "A label such as F1 counts that element's sites, in the structure's order.", "The formation energy is relative to fcc Cu, Ni's fitted energy and F₂'s fitted energy.", "r²SCAN+U can choose the wrong magnetic order, or give one to a crystal that really has none."], "caution": "Some of these results are doubtful; see the notes after them.", "values": {"formation_energy_eV_per_atom": -2.05, "energy_above_hull_meV_per_atom": 28, "band_gap_eV": 0.44, "gap_is_direct": true, "least_direct_gap_eV": 0.44, "density_g_per_cm3": 4.94, "volume_Å3_per_atom": 11.1, "magnetic_order": "ferrimagnetic", "kind_of_order_is_decided_in_this_method": true, "net_moment_μB_per_formula_unit": 1.0, "dimensions_of_bonding": 3, "is_polar": false, "nearest_neighbours_Å": {"Cu–F": 1.9, "Ni–F": 1.96}, "neighbours": {"Cu": "6 F (2 at 1.90 and 4 at 2.07 Å) [CuF₆ octahedron, angles 80 to 100°]", "Ni": "6 F (2 at 1.96 and 4 at 2.04 Å) [NiF₆ octahedron, angles 78 to 102°]", "F1": "1 Cu at 1.90 Å and 2 Ni at 2.04 Å", "F2": "1 Ni at 1.96 Å and 2 Cu at 2.07 Å"}, "shortest_distances_of_other_pairs_Å": {"Cu–Cu": 3.17, "Ni–Ni": 3.17, "Cu–Ni": 3.56}, "lowest_mixture_of_other_formulas": [{"formula": "CuF2", "space_group": "P2_1/c", "share_of_atoms": 0.5, "formation_energy_eV_per_atom": -1.847, "structure_is_from": "the Materials Project"}, {"formula": "NiF2", "space_group": "P4_2/mnm", "share_of_atoms": 0.5, "formation_energy_eV_per_atom": -2.309, "structure_is_from": "the Materials Project"}], "energy_above_that_mixture_meV_per_atom": 28}, "structure": {"cell": {"a": 6.375, "b": 6.592, "c": 3.171}, "sites": [["Cu", "2a", 0, 0, 0], ["Ni", "2c", 0.5, 0, 0.5], ["F", "4g", 0.2981, 0, 0], ["F", "4j", 0, 0.2029, 0.5]], "relaxed_in": "r²SCAN+U (U = 2.4 eV on Ni)", "before_relaxation": {"source": "a calculated one from the Open Quantum Materials Database", "space_group": "Cmmm", "cell": {"a": 6.458, "b": 6.464, "c": 3.078}, "sites": [["Cu", "2a", 0, 0, 0], ["Ni", "2c", 0.5, 0, 0.5], ["F", "4g", 0.304, 0, 0], ["F", "4j", 0, 0.203, 0.5]]}}, "notes_on_the_results": {"notes": ["Through its 6 F, Cu shares edges with 2 Cu, and corners with 8 Ni. Through its 6 F, Ni shares edges with 2 Ni, and corners with 8 Cu.", "Another structure of this formula, one built by analogy with a form of LiCoF₄, in space group P2_1/c, lies 21 meV per atom below the crystal. That structure has a formation energy of −2.071 eV per atom and 11.2 Å³ per atom, and is listed with 12 atoms in its primitive cell. On its own mesh of k-points, that structure's gap is 1.3 eV in r²SCAN+U (a full calculation may find another magnetic order, and a gap that differs by about 1 eV).", "Occupations of the d shells' natural orbitals, out of 1 for each spin, with U = 2.4 eV on Ni: Ni, majority 1.00 × 4, 0.99 and minority 1.00 × 3, 0.11, 0.09.", "The electrons with a U may settle in several states, and this is the lowest that a search found in this cell.", "The band gap is direct, at the zone-boundary point k = (0, 1, 0). Both edges of the gap belong to the majority spin. The valence bands are as high at Γ, to within 0.01 eV. Here k is in the reciprocal axes of the conventional cell.", "The crystal has moments on Cu, which has no U, and in our tests on such compounds the gap in r²SCAN+U was typically a third of HSE06's."]}, "run_times": {"relaxation_and_ground_state": ["The learned potential PET-OMat, first guess at the structure, which DFT may not use (6 atoms): 8 s on 4 vCPUs (Intel Xeon).", "r²SCAN+U single point, 18 runs: from 6 s (6 atoms, 300 k-points, light settings) to 20 s (12 atoms, 160 k-points, spin-polarised, light settings) on 4 vCPUs, summing to 3.7 min.", "r²SCAN+U single point, 3 runs (spin-polarised, light settings): from 6 s (12 atoms, 192 k-points) to 19 s (24 atoms, 128 k-points) on 16 vCPUs (AMD EPYC), summing to 40 s.", "r²SCAN+U search for the lowest filling of the orbitals, 2 runs (6 atoms, 54 k-points, spin-polarised, light settings): 10 to 11 s each on 4 vCPUs.", "r²SCAN+U relaxation (6 atoms, 300 k-points, spin-polarised, 5 steps): 14 s on 4 vCPUs (AMD EPYC).", "r²SCAN+U relaxation (6 atoms, 512 k-points, spin-polarised, 5 steps): 8 s on 16 vCPUs (AMD EPYC).", "r²SCAN+U single point with band energies (6 atoms, 512 k-points, bands at 297 k-points, spin-polarised): 6 s on 16 vCPUs (AMD EPYC).", "r²SCAN+U single point with band energies, 2 runs (6 atoms, 512 k-points, spin-polarised): 21 s (bands at 18 k-points) and 23 s (bands at 44 k-points) on 4 vCPUs (Intel Xeon).", "Together these used 35 vCPU-minutes."]}}